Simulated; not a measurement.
{"formula": "MgHfIrGa", "space_group": "F-43m", "property": "Mössbauer parameters", "of": {"nucleus": "193Ir"}, "method": {"name": "r²SCAN", "program": "dft", "known_error": "In our tests its isomer shifts missed 7 measured ones by 0.12 mm/s on average, of a range of 2.5, but none was in an alloy."}, "notes": ["The parameters are for atoms at rest. They are calculated with harder PAW data than usual. Velocities are for the γ ray of 73 keV.", "The isomer shift is against Ir metal, from the density at the nucleus by a straight line that is fitted to the measured shifts of 7 sites. So few sites make the known error itself unsure, and five of them are complex ions, which we calculated in salts of our own choice.", "The values leave out spin–orbit coupling."], "structure": {"cell": {"a": 6.439}, "sites": [["Mg", "4a", 0, 0, 0], ["Hf", "4b", 0.5, 0.5, 0.5], ["Ir", "4c", 0.25, 0.25, 0.25], ["Ga", "4d", 0.75, 0.75, 0.75]], "relaxed_in": "r²SCAN", "starting_structure": "a calculated one from the Open Quantum Materials Database"}, "values": {"sites": {"Ir": {"isomer_shift_mm_per_s": 1.2, "quadrupole_splitting_mm_per_s": 0}}}, "ground_state": {"method": "r²SCAN", "program": "dft", "energy_above_hull_meV_per_atom": 108, "magnetic_order": "none"}, "notes_on_the_results": {"notes": ["By Löwdin's projections, Ir's d orbitals hold 8.16 electrons. These counts move charge from anions to cations, so they compare only between sites with like neighbours, and to about 0.03 electron."]}, "run_times": {"this_property": ["r²SCAN single point with electric field gradients, 2 runs (4 atoms, 800 eV cutoff): 88 s (18×18×18 k-mesh) and 3.2 min (25×25×25 k-mesh) on 4 vCPUs (Intel Xeon).", "r²SCAN single point (4 atoms, 15×15×15 k-mesh): 26 s on 4 vCPUs (Intel Xeon).", "Together these used 20 vCPU-minutes."]}}